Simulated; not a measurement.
{"formula": "ZrCl4", "space_group": "Pca2_1", "property": "band gap", "method": {"name": "HSE06, without phonons or spin–orbit coupling, but for the values that name the coupling", "program": "dft", "known_error": "In our tests on ten ionic halides to which it gave 4 to 6 eV, HSE06 was 1.1 to 2.6 eV narrower than the measured band gap."}, "notes": ["HSE06's band edges were sought on its k-mesh, at points where the ground state's bands lie at or near their edges, and where its own levels pointed to a narrower gap. So a place that symmetry doesn't fix is usually taken from those bands, and is only rough.", "Coordinates of k are in the reciprocal axes of the conventional cell."], "structure": {"cell": {"a": 6.217, "b": 7.328, "c": 11.905}, "sites": [["Zr", "4a", 0.0782, 0.1671, 0], ["Cl", "4a", 0.0751, 0.6332, 0.3711], ["Cl", "4a", 0.0915, 0.111, 0.3852], ["Cl", "4a", 0.226, 0.3711, 0.128], ["Cl", "4a", 0.2494, 0.8918, 0.6164]], "relaxed_in": "r²SCAN+rVV10", "starting_structure": "a calculated one from the Open Quantum Materials Database"}, "values": {"band_gap_eV": 4.85, "gap_type": "direct", "valence_top_at": "near k = (0.44, 0, 0)", "conduction_bottom_at": "near k = (0.44, 0, 0)", "least_direct_gap_eV": 4.85, "band_gap_with_spin_orbit_eV": 4.84}, "ground_state": {"method": "r²SCAN+rVV10", "program": "dft", "energy_above_hull_meV_per_atom": 0, "band_gap_eV": 3.98, "magnetic_order": "none"}, "notes_on_the_results": {"notes": ["The gap with spin–orbit coupling is HSE06's, less the 0.01 eV that the coupling takes from the gap in r²SCAN on this structure."]}, "run_times": {"this_property": ["HSE06 single point with band energies (20 atoms, 12 k-points, bands at 8 k-points): 51 s on 16 vCPUs (AMD EPYC).", "r²SCAN single point (20 atoms, 18 k-points): 19 s on 4 vCPUs (AMD EPYC).", "r²SCAN single point (20 atoms, 90 k-points): 15 s on 16 vCPUs (AMD EPYC).", "r²SCAN single point with band energies, 2 runs (20 atoms, 18 k-points): 16 s (bands at 21 k-points) and 29 s (bands at 60 k-points) on 16 vCPUs (AMD EPYC).", "r²SCAN single point with band energies (20 atoms, 18 k-points, bands at 8 k-points): 26 s on 4 vCPUs (AMD EPYC).", "r²SCAN+SOC single point with band energies (20 atoms, 18 k-points, with a search for the band edges over many further k-points): 2.8 min on 16 vCPUs (AMD EPYC).", "Together these used 78 vCPU-minutes.", "Of these, the runs added for a study of the band edges with spin–orbit coupling (methods run: r²SCAN, r²SCAN+SOC) used 64 vCPU-minutes.", "A calculation may also rest on runs that weren't added for it."]}}